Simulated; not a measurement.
{"formula": "Mg2InGa3", "space_group": "C2/c", "property": "plasma frequency and Fermi velocity", "method": {"name": "r²SCAN", "program": "The DFT code and BoltzTraP2 26.3.1", "known_error": "In our tests on 28 metals, its plasma frequencies missed the measured ones by 13% in the median and were mostly too high, most of all in the magnets Fe and FeSn, at 1.7 and 2.6 times the measured."}, "notes": ["BoltzTraP2 interpolated the bands from 5298 irreducible k-points. The sums over the Fermi surface are at 300 K, without spin–orbit coupling. The plasma frequency is Drude's, unscreened. All electrons are taken to have one mean free path λ, which isn't calculated. Correlations that make electrons heavier are left out."], "structure": {"cell": {"a": 5.906, "b": 9.109, "c": 9.138, "beta": 104.48}, "sites": [["Mg", "8f", 0.15, 0.1323, 0.1017], ["In", "4e", 0, 0.8643, 0.25], ["Ga", "4e", 0, 0.4008, 0.25], ["Ga", "8f", 0.1482, 0.3802, 0.5624]], "relaxed_in": "r²SCAN", "starting_structure": "a calculated one from the Alexandria database"}, "values": {"plasma_frequency_eV": 7.1, "rms_fermi_velocity_1e5_m_per_s": 10.1, "resistivity_times_mean_free_path_1e-16_ohm_m2": 10.4, "lowest_plasma_frequency_eV": 6.79, "highest_plasma_frequency_eV": 7.34, "resistivity_times_mean_free_path_along_best_axis_1e-16_ohm_m2": 9.87, "resistivity_times_mean_free_path_along_worst_axis_1e-16_ohm_m2": 11.0}, "ground_state": {"method": "r²SCAN", "program": "dft", "energy_above_hull_meV_per_atom": 109, "magnetic_order": "none"}, "notes_on_the_results": {"notes": ["The plasma frequency is 7.34 eV at 22° from a, 7.16 along b and 6.79 along [101], with a root mean square of 7.10. On their own k-mesh, these sums have 0.38 states per eV and atom at the Fermi level.", "The resistivity times λ is 9.87 × 10⁻¹⁶ Ω m² at 19° from a, 10.3 along b and 11.0 at 19° from the normal to the ab plane, with a harmonic mean of 10.4."]}, "run_times": {"this_property": ["r²SCAN single point with band energies, 11 runs (12 atoms, 196 k-points): from 19 s (bands at 98 k-points) to 99 s (bands at 1,766 k-points) on 16 vCPUs (Intel Xeon), summing to 9.6 min.", "BoltzTraP2, band interpolation and Boltzmann transport, 4 runs (12 atoms, 10 bands): from 9 s (98 irreducible k-points) to 27 s (1,886 irreducible k-points) on 4 vCPUs (AMD EPYC), summing to 73 s.", "BoltzTraP2, band interpolation and Boltzmann transport (12 atoms, 10 bands, 5,298 irreducible k-points): 82 s on 32 vCPUs (AMD EPYC).", "Together these used 3.4 vCPU-hours."]}}